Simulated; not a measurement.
{"formula": "CaNpO4", "space_group": "C2/m", "property": "band gap", "method": {"name": "HSE06, without phonons or spin–orbit coupling", "program": "dft", "known_error": "We have no test on such magnets, and in our tests on four magnetic dioxides of actinides HSE06 missed the measured gap by 0.3 eV on average."}, "notes": ["The least direct gap is taken within one spin.", "HSE06's band edges were sought on its k-mesh, at points where the ground state's bands lie at or near their edges, and where its own levels pointed to a narrower gap. So a place that symmetry doesn't fix is usually taken from those bands, and is only rough.", "HSE06 with spin–orbit coupling isn't set up here for magnets.", "Spin–orbit coupling, which is left out, splits a partly filled f shell, and may change this gap markedly.", "Coordinates of k are in the reciprocal axes of the conventional cell.", "The remaining notes are on the crystal's structure and ground state.", "A partly filled 5f shell has several states in r²SCAN, and a calculation can end in one that is up to 0.1 eV per atom above the lowest, with another gap and another ranking of the magnetic orders. An order of the 5f electrons can distort a crystal far more here than it really does: in our tests it strained a cubic one by 3.5%.", "The ground state's moments on neptunium are the spins alone, without the orbital moments that spin–orbit coupling brings. The real moments on neptunium, and their order, may be quite different, or they may vanish.", "r²SCAN puts the filled 5f levels of neptunium too high and the empty ones too low, so the real gap may be much wider than r²SCAN's, as it was by 1.5 to 2 eV in our tests of three dioxides.", "r²SCAN can choose the wrong magnetic order, or give one to a crystal that really has none."], "caution": "The crystal's structure or ground state is in some doubt; see the notes after the results.", "values": {"band_gap_eV": 2.44, "gap_type": "indirect", "valence_top_at": "near k = (0.48, 0, 0.02)", "conduction_bottom_at": "zone-boundary point k = (0.5, 0.5, 0)", "least_direct_gap_eV": 2.68, "least_direct_gap_at": "near k = (0.65, 0, 0.02)", "band_gap_with_spin_orbit_eV": null}, "structure": {"cell": {"a": 6.401, "b": 4.11, "c": 6.24, "beta": 111.5}, "sites": [["Ca", "2a", 0, 0, 0], ["Np", "2d", 0, 0.5, 0.5], ["O", "4i", 0.1452, 0, 0.4129], ["O", "4i", 0.3992, 0, 0.1654]], "relaxed_in": "r²SCAN", "starting_structure": "a calculated one, made by putting other elements into a structure from the Materials Project or the Crystallography Open Database and relaxing it with the learned potential PET-OMat"}, "ground_state": {"method": "r²SCAN", "program": "dft", "energy_above_hull_meV_per_atom": 21, "band_gap_eV": 0.67, "band_gap_with_spin_orbit_eV": 0.55, "magnetic_order": "ferromagnetic", "kind_of_order_is_decided_in_this_method": false}, "notes_on_the_results": {"notes": ["Both edges belong to the majority spin.", "The remaining notes are on the crystal's structure and ground state.", "The crystal's relaxation began in space group R-3m with 6 atoms in the primitive cell, and didn't keep that symmetry.", "The crystal lies 21 meV per atom above another structure of this formula, one from Alexandria in space group P2_1/c.", "The magnetic order is undecided, since an order that lay near or below parallel spins in rougher runs has no final run on this structure."]}, "run_times": {"this_property": ["HSE06 single point with band energies, 2 runs (6 atoms, 98 k-points, bands at 7 k-points, spin-polarised): 78 to 89 s each on 16 vCPUs (Intel Xeon).", "PBEsol+U single point, 2 runs (6 atoms, 30 k-points, spin-polarised): 9 to 12 s each on 4 vCPUs (Intel Xeon).", "PBEsol+U search for the lowest filling of the orbitals (6 atoms, 30 k-points, spin-polarised, light settings): 18 s on 4 vCPUs (Intel Xeon).", "Together these used 47 vCPU-minutes."]}}